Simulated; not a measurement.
{"formula": "AuPuI6", "space_group": "P-1", "property": "magnetic ground state among collinear orders", "method": {"name": "r²SCAN+rVV10", "program": "dft", "known_error": "On compounds of Ce, Yb and the actinides in our tests, it told rightly whether a magnet has a net moment or is an antiferromagnet in 29 of 41, and gave moments to 30 of 43 that have no magnetic order."}, "notes": ["The moments are spins alone, and a site's is that within a sphere whose radius is about 0.4 of its atom's shortest bond.", "A label such as I2 counts that element's sites, in the structure's order.", "The values with spin–orbit coupling rest on a further run, with no atom moved and the spins started along c. All the others leave it out. A small change in an actinide's spin doesn't show that the coupling matters little.", "A partly filled 5f shell has several states in r²SCAN, and a calculation can end in one that is up to 0.1 eV per atom above the lowest, with another gap and another ranking of the magnetic orders.", "The moments on plutonium are the spins alone, without the orbital moment, which opposes the spin and is usually as large or larger. The real moments on plutonium, and their order, may be quite different, or they may vanish. With five 5f electrons plutonium's real moment is about 1 μB at most, and with six it is zero, so a larger spin here doesn't mean a larger real moment.", "r²SCAN puts the filled 5f levels of plutonium too high and the empty ones too low, so the real gap may be much wider than r²SCAN's, as it was by 1.5 to 2 eV in our tests of three dioxides.", "The ground state's band edges weren't searched for again with spin–orbit coupling, so its gap with that may be too wide. The ground state's two gaps alone don't show whether spin–orbit coupling has inverted the bands.", "With spin–orbit coupling a gap in r²SCAN+rVV10 is usually too narrow, unless the bands are inverted, so it needn't be nearer the real one than the gap without."], "caution": "Some of these results are doubtful; see the notes after them.", "values": {"magnetic_order": "antiferromagnetic", "kind_of_order_is_decided_in_this_method": true, "net_moment_μB_per_formula_unit": 0.0, "site_moments_μB": {"Pu": [4.99, -4.99], "I2": [0.05, -0.05]}, "with_spin_orbit": {"sizes_of_spin_moments_μB": {"Pu": 4.81}}, "without_it_on_the_same_k_points": {"sizes_of_spin_moments_μB": {"Pu": 4.99}}, "list_of_orders": [{"order": "the ground state's order (spins opposed in none of the Pu–Pu pairs at 5.13 Å, all at 7.27 Å and all at 8.92 Å)", "energy_meV_per_magnetic_atom": -25}, {"order": "spins opposed in none of the Pu–Pu pairs at 5.13 Å, all at 7.27 Å and none at 8.92 Å", "energy_meV_per_magnetic_atom": -17.2}, {"order": "spins opposed in all of the Pu–Pu pairs at 5.13 Å, none at 7.27 Å and none at 8.92 Å", "energy_meV_per_magnetic_atom": -13.8}, {"order": "spins opposed in all of the Pu–Pu pairs at 5.13 Å, none at 7.27 Å and all at 8.92 Å", "energy_meV_per_magnetic_atom": -13.8}, {"order": "parallel spins", "energy_meV_per_magnetic_atom": 0}]}, "structure": {"cell": {"a": 5.13, "b": 8.922, "c": 7.27, "alpha": 86.83, "beta": 71.71, "gamma": 76.91}, "sites": [["Au", "1a", 0, 0, 0], ["Pu", "1c", 0, 0.5, 0], ["I", "2i", 0.0165, 0.818, 0.7195], ["I", "2i", 0.3555, 0.5104, 0.2785], ["I", "2i", 0.3113, 0.1707, 0.7581]], "relaxed_in": "r²SCAN+rVV10", "starting_structure": "a calculated one from the Alexandria database"}, "ground_state": {"method": "r²SCAN+rVV10", "program": "dft", "energy_above_hull_meV_per_atom": 35}, "notes_on_the_results": {"notes": ["By their coarse meshes of k-points, the list's energies can be several meV off.", "The crystal's relaxation moved far from the starting structure.", "Spins are parallel out to 5.13 Å, and opposed in all of the Pu–Pu pairs at 7.27 Å and in all at 7.47 Å. The spins form alternating (0 1 −1) layers, 5.4 Å apart.", "This is the lowest state found from 12 collinear starts. The list's distances and energies, per Pu, are from rougher runs with fewer k-points, on the structure relaxed from parallel spins. With the two compared states relaxed and with the full k-points, this state lies 1.4 meV per Pu below parallel spins. The list leaves out further states, from −12.4 up.", "The list's differences are far larger than the final runs', so its states probably have other fillings of the orbitals, and those differences aren't couplings of the spins."]}}